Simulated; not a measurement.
{"formula": "Sm3OSF5", "space_group": "Pm", "property": "Bader charges", "method": {"name": "r²SCAN, with Bader's analysis of the density", "program": "our DFT code", "known_error": "In our tests on ten compounds of lanthanides with 4f in the core, our DFT code's charge on the lanthanide was 0.03 to 0.08 e higher than VASP's, and no other element's differed by more."}, "notes": ["Sites are numbered by element in the order of the structure's list, and are given only where an element's atoms differ by 0.05 e or more.", "A Bader charge is not an oxidation state: in a salt it's usually smaller, and in an alloy it also counts how the atoms share the space.", "Our own script averages the atoms' charges, and gives any maximum of the density on a bond between two like atoms of a non-metal or metalloid to those atoms.", "The remaining notes are on the crystal's structure and ground state.", "Sm is calculated as trivalent, with its 4f electrons held in the core, so their moment and levels are left out. Its PAW file is pslibrary's, regenerated with an added f projector that was set by agreement with VASP.", "Sm's empty 4f level may really lie below the conduction band, and narrow the gap.", "The gap in r²SCAN is usually too narrow, unless a real 4f level lies inside it."], "values": {"mean_charges_e": {"Sm": 2.27, "O": -1.38, "S": -1.34, "F": -0.82}, "charges_of_unlike_sites_e": {"Sm1": 2.26, "Sm2": 2.27, "Sm3": 2.25, "Sm4": 2.27, "Sm5": 2.27, "Sm6": 2.3}, "mean_basin_volumes_Å3": {"Sm": 14.7, "O": 12.5, "S": 24.9, "F": 12.8}}, "structure": {"cell": {"a": 9.522, "b": 3.759, "c": 9.571, "beta": 119.61}, "sites": [["Sm", "1a", 0, 0, 0], ["Sm", "1a", 0.1679, 0, 0.6871], ["Sm", "1a", 0.4539, 0, 0.1413], ["Sm", "1b", 0.2737, 0.5, 0.3771], ["Sm", "1b", 0.574, 0.5, 0.8697], ["Sm", "1b", 0.7475, 0.5, 0.5589], ["O", "1a", 0.2526, 0, 0.2209], ["O", "1a", 0.4335, 0, 0.8858], ["S", "1a", 0.5406, 0, 0.6056], ["S", "1b", 0.196, 0.5, 0.9344], ["F", "1a", 0.1442, 0, 0.4343], ["F", "1a", 0.7115, 0, 0.3935], ["F", "1a", 0.7561, 0, 0.9991], ["F", "1a", 0.9166, 0, 0.7066], ["F", "1b", 0.0136, 0.5, 0.1536], ["F", "1b", 0.2996, 0.5, 0.6466], ["F", "1b", 0.4925, 0.5, 0.3205], ["F", "1b", 0.5977, 0.5, 0.1244], ["F", "1b", 0.8242, 0.5, 0.8407], ["F", "1b", 0.9911, 0.5, 0.5575]], "relaxed_in": "r²SCAN", "starting_structure": "a calculated one from the Materials Project"}, "ground_state": {"method": "r²SCAN", "program": "our DFT code", "energy_above_hull_meV_per_atom": 0, "magnetic_order_without_4f_moments": "none"}, "notes_on_the_results": {"notes": ["The basins leave out 2% of the cell, where the density is under 0.001 electrons per bohr³."]}, "run_times": {"this_property": ["Our DFT code, r²SCAN single point with Bader charges (20 atoms, 144 k-points): 13 s on 16 vCPUs (AMD EPYC)."]}}